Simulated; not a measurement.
{"material": "amorphous SiO₂/largely crystalline HfO₂ with an oxide layer of 50% In and 50% Sn", "family": "dipole layers between amorphous silica and largely crystalline hafnia", "design": {"dopant": "Sn", "codopant": "In", "share": 50}, "added_cations_1e14_per_cm2": {"In": 3.63, "Sn": 3.63}, "method": "Learned potentials made this structure. NEP89 quenched the two films, and PET-MAD relaxed them, and then, with every mass set to 25 u, melted the middle of the stack at 5000 K, held it at 3200 K for 4.5 ps, cooled it to 1400 K in 9 ps and then to 100 K, and relaxed it. r²SCAN at 500 eV (PAW, Γ point, dipole correction) then relaxed it for up to 12 steps, towards 0.12 eV/Å. Atoms tagged 0 stayed where the potentials put them, and those tagged 2 moved as one body. The undoped stacks' and crystalline oxides' values were calculated beforehand in the DFT code, with the same PAW files. A threshold shift is the vacuum step of a blank, which is the same stack with a layer of HfO₂, less this stack's.", "check_against_measurements": "This method missed its check: for six elements, differences between mean shifts were 0.32 V off, where 0.25 was allowed and predicting no change gives 0.44. That supports a large change's direction, and not its size. The other quantities are unchecked. No measured shift was compared for In. No measured shift was compared for Sn.", "limits": "There is no silicon channel, gate metal or fixed charge, and the layer was put at the interface by hand. The potentials have no explicit long-range electrostatics. PET-MAD's energies favour large dipoles more than r²SCAN's do, so it probably exaggerates differences between layers. The slab's free faces can set its gap. The melt's height is fixed by an assumed volume for each oxide, which the added thickness mostly repeats.", "note": "This is one small glass. Its step scatters from glass to glass by 0.6 to 1.2 V, depending on the layer, so only the mean of many is a prediction. A state's shares are as the DFT code divides it among the atoms, and another division would give other shares.", "zero_of_the_shifts": "The blank only adds HfO₂ to HfO₂, which should shift nothing, yet its vacuum step lies 0.26 ± 0.05 V from that of the stack with no layer, for an unknown cause. So the zero of these shifts is unsure by about that much, and those from the blank were mostly more negative than the measured ones. This layer's mean shift is negative from the blank and positive from the stack with no layer, so the calculation doesn't show which way it moves a threshold.", "threshold_shift_of_all_cells_V": {"mean": -0.106, "standard_error": 0.069, "cells": 125, "mean_from_the_stack_with_no_layer": 0.149}, "r2SCAN": {"vacuum_step_hafnia_less_silica_eV": -1.118, "slab_gap_eV": 2.839, "highest_filled_state_shares": {"O": 0.96, "Si": 0.0, "Hf": 0.04, "Sn": 0.0, "In": 0.0}, "lowest_empty_state_shares": {"O": 0.56, "Si": 0.02, "Hf": 0.07, "Sn": 0.16, "In": 0.18}, "threshold_shift_V": 0.167, "largest_force_left_eV_per_angstrom": 0.407, "dopants": {"In": {"effective_coordination_number": 4.97, "oxygen_bond_angstrom": 2.142, "share_of_its_oxygens_on_Si": 0.47, "share_of_its_oxygens_on_Hf": 0.65}, "Sn": {"effective_coordination_number": 5.31, "oxygen_bond_angstrom": 2.049, "share_of_its_oxygens_on_Si": 0.35, "share_of_its_oxygens_on_Hf": 0.6}}, "Si_O_Si_bridges": 41, "oxygens_on_one_Si": 14, "O_O_bonds": 0}, "structure_from_the_learned_potentials": {"cell_angstrom": [10.5, 10.5, 29.0], "elements": "O O O O Si O O Si O O O Si O O Si O O Si O O O O O O O O O O Si O Si O Si O O Si O Si O O O O Si O Si O O Si O O Si Si Si O O Si O O O O O Si Si O Si Si O Si Si Si O O O O O O O O O O Hf Hf Hf Hf Hf O Hf O O Hf Hf O O O O O O O O Hf O O O Hf Hf O Hf O O Hf Hf O Hf O O Hf O O O O O O Hf O O Hf Hf Hf O O Hf Hf Hf O Hf O O O O O O O O O O Sn O O In In O O O Sn O Sn O In O O O O In O Sn O", "tags": "0100001010110000100011001011011001110111011010101010100011111110001101102121212122212111221212222211221212211112222121111221121121112222111112211111111111111111111111", "positions_angstrom": [[1.927, 1.31, 7.688], [7.07, 10.059, 11.93], [3.949, 4.829, 5.917], [0.362, 1.265, 5.567], [1.901, 1.433, 6.055], [4.692, 8.739, 5.432], [6.417, 6.472, 12.22], [2.369, 4.428, 6.046], [2.661, 3.5, 11.94], [0.579, 6.617, 7.49], [8.707, 7.738, 12.754], [5.287, 5.379, 11.747], [9.398, 4.539, 7.268], [5.057, 4.369, 8.117], [8.849, 8.543, 6.112], [2.846, 0.21, 5.54], [0.861, 9.263, 12.2], [0.757, 1.27, 8.804], [10.086, 7.746, 5.391], [2.122, 8.178, 5.912], [1.151, 2.417, 9.895], [8.741, 5.498, 11.465], [7.41, 8.107, 5.479], [7.438, 3.297, 8.493], [4.771, 2.531, 9.613], [5.612, 6.641, 6.726], [4.824, 7.952, 9.601], [2.308, 8.137, 10.3], [5.364, 5.053, 6.686], [0.778, 6.169, 12.023], [7.781, 6.187, 16.238], [6.166, 9.104, 7.551], [8.04, 3.655, 7.016], [2.384, 4.672, 14.416], [0.116, 5.164, 9.597], [8.781, 8.5, 9.286], [9.86, 1.13, 8.0], [3.325, 3.76, 13.436], [4.534, 1.126, 11.941], [10.332, 10.192, 17.548], [2.357, 2.89, 5.493], [8.3, 10.024, 9.582], [7.873, 6.852, 11.619], [6.804, 4.389, 6.205], [1.324, 2.72, 11.474], [1.598, 4.3, 7.502], [4.063, 8.633, 12.163], [5.981, 8.136, 6.243], [6.827, 1.623, 10.494], [1.528, 5.65, 5.292], [5.24, 1.281, 10.489], [9.491, 1.085, 6.412], [5.945, 3.623, 9.233], [8.904, 10.156, 5.961], [3.611, 9.394, 7.738], [0.962, 7.053, 5.973], [4.753, 4.537, 13.074], [10.213, 8.227, 10.011], [7.776, 7.526, 10.141], [1.009, 10.423, 9.709], [6.053, 4.524, 10.594], [7.894, 0.467, 10.849], [3.787, 7.751, 10.84], [8.875, 8.168, 7.686], [4.966, 9.235, 8.63], [0.256, 5.11, 8.006], [3.977, 6.179, 11.22], [10.301, 5.238, 11.169], [3.306, 9.262, 6.139], [1.0, 9.058, 10.56], [5.056, 10.46, 9.622], [8.444, 2.309, 6.192], [2.627, 6.422, 23.646], [9.613, 5.11, 19.991], [2.623, 1.172, 23.649], [7.82, 5.414, 17.653], [6.125, 8.862, 23.705], [5.776, 1.236, 15.61], [4.372, 1.212, 21.695], [10.054, 3.677, 14.397], [9.626, 5.05, 22.175], [4.376, 2.465, 23.279], [0.876, 7.714, 23.276], [1.085, 3.652, 15.628], [7.874, 7.714, 23.276], [4.555, 1.978, 18.43], [0.7, 4.254, 19.111], [9.464, 0.633, 14.092], [7.874, 1.214, 21.694], [0.876, 2.464, 23.277], [0.835, 0.48, 19.179], [2.626, 8.862, 23.708], [0.629, 8.748, 14.968], [0.877, 3.936, 21.888], [0.871, 1.213, 21.693], [2.626, 3.613, 23.706], [9.624, 6.418, 23.647], [7.873, 6.464, 21.692], [7.39, 2.666, 13.539], [2.974, 8.684, 17.025], [6.124, 6.421, 23.646], [9.626, 3.61, 23.7], [6.132, 9.349, 14.305], [2.628, 10.3, 22.18], [10.059, 8.232, 16.868], [6.125, 1.172, 23.649], [6.125, 5.051, 22.176], [2.556, 10.493, 20.098], [3.268, 10.352, 14.662], [7.938, 6.15, 19.469], [4.308, 0.137, 19.168], [7.875, 9.187, 21.889], [6.125, 10.301, 22.179], [9.626, 8.858, 23.7], [6.126, 3.612, 23.703], [7.866, 9.483, 19.46], [4.373, 6.462, 21.69], [8.318, 2.424, 16.461], [6.564, 7.775, 19.529], [5.107, 3.791, 16.346], [6.138, 5.276, 20.028], [4.375, 3.935, 21.889], [4.375, 7.713, 23.277], [3.819, 8.424, 18.869], [2.677, 3.04, 16.935], [7.876, 2.465, 23.277], [6.469, 9.498, 16.3], [9.422, 0.87, 16.179], [4.375, 9.185, 21.89], [1.315, 7.777, 17.534], [3.794, 1.438, 16.135], [4.819, 6.874, 19.668], [9.627, 10.3, 22.177], [0.879, 9.187, 21.89], [2.626, 5.05, 22.176], [7.875, 3.937, 21.888], [6.065, 10.281, 20.056], [2.493, 0.191, 17.558], [0.791, 1.566, 15.653], [2.644, 4.551, 19.68], [9.638, 10.253, 20.055], [9.626, 1.168, 23.649], [0.874, 6.461, 21.692], [0.448, 2.343, 18.956], [8.913, 7.851, 18.589], [9.309, 2.437, 13.056], [9.166, 1.224, 11.454], [9.218, 6.738, 15.764], [4.974, 5.894, 15.851], [0.283, 7.529, 13.366], [6.682, 7.439, 16.413], [8.517, 9.48, 15.682], [10.479, 3.69, 11.701], [3.973, 3.857, 18.231], [3.53, 2.423, 14.332], [4.717, 10.133, 13.199], [0.992, 1.648, 12.618], [8.138, 9.564, 13.579], [4.414, 5.796, 17.992], [3.873, 7.553, 15.707], [0.551, 4.685, 17.236], [7.533, 10.367, 17.773], [1.229, 0.102, 13.959], [4.761, 10.024, 17.18], [6.776, 3.042, 15.379], [6.968, 5.202, 15.193]]}, "structure_after_r2SCAN": {"cell_angstrom": [10.5, 10.5, 29.0], "elements": "O O O O Si O O Si O O O Si O O Si O O Si O O O O O O O O O O Si O Si O Si O O Si O Si O O O O Si O Si O O Si O O Si Si Si O O Si O O O O O Si Si O Si Si O Si Si Si O O O O O O O O O O Hf Hf Hf Hf Hf O Hf O O Hf Hf O O O O O O O O Hf O O O Hf Hf O Hf O O Hf Hf O Hf O O Hf O O O O O O Hf O O Hf Hf Hf O O Hf Hf Hf O Hf O O O O O O O O O O Sn O O In In O O O Sn O Sn O In O O O O In O Sn O", "tags": "0100001010110000100011001011011001110111011010101010100011111110001101102121212122212111221212222211221212211112222121111221121121112222111112211111111111111111111111", "positions_angstrom": [[1.927, 1.31, 7.688], [7.077, 10.074, 11.864], [3.949, 4.829, 5.917], [0.362, 1.265, 5.567], [1.901, 1.433, 6.055], [4.692, 8.739, 5.432], [6.519, 6.397, 12.248], [2.369, 4.428, 6.046], [2.788, 3.489, 11.85], [0.579, 6.617, 7.49], [8.871, 7.543, 12.608], [5.335, 5.385, 11.764], [9.398, 4.539, 7.268], [5.057, 4.369, 8.117], [8.849, 8.543, 6.112], [2.846, 0.21, 5.54], [0.789, 9.13, 12.203], [0.757, 1.27, 8.804], [10.086, 7.746, 5.391], [2.122, 8.178, 5.912], [1.242, 2.437, 9.818], [8.77, 5.273, 11.443], [7.41, 8.107, 5.479], [7.438, 3.297, 8.493], [4.785, 2.544, 9.6], [5.612, 6.641, 6.726], [4.862, 7.962, 9.619], [2.379, 8.187, 10.368], [5.364, 5.053, 6.686], [0.851, 6.034, 11.907], [8.346, 5.55, 15.714], [6.166, 9.104, 7.551], [8.04, 3.655, 7.016], [2.435, 4.73, 14.295], [0.105, 5.078, 9.575], [8.799, 8.419, 9.277], [9.86, 1.13, 8.0], [3.349, 3.757, 13.372], [4.647, 1.177, 11.926], [10.763, 9.582, 17.213], [2.357, 2.89, 5.493], [8.231, 9.909, 9.529], [7.963, 6.666, 11.562], [6.804, 4.389, 6.205], [1.487, 2.658, 11.385], [1.598, 4.3, 7.502], [4.217, 8.792, 12.158], [5.981, 8.136, 6.243], [6.884, 1.598, 10.368], [1.528, 5.65, 5.292], [5.278, 1.293, 10.453], [9.491, 1.085, 6.412], [5.951, 3.627, 9.22], [8.904, 10.156, 5.961], [3.611, 9.394, 7.738], [0.962, 7.053, 5.973], [4.839, 4.486, 13.11], [10.257, 8.21, 9.954], [7.856, 7.359, 10.096], [1.027, 10.428, 9.725], [6.039, 4.529, 10.586], [7.918, 0.434, 10.743], [3.872, 7.838, 10.911], [8.875, 8.168, 7.686], [4.966, 9.235, 8.63], [0.256, 5.11, 8.006], [4.047, 6.268, 11.355], [10.339, 5.087, 11.144], [3.306, 9.262, 6.139], [1.015, 9.041, 10.56], [5.045, 10.478, 9.596], [8.444, 2.309, 6.192], [3.046, 5.608, 23.115], [10.006, 4.348, 19.502], [3.042, 0.358, 23.118], [8.445, 4.679, 17.072], [6.543, 8.048, 23.174], [5.643, 1.127, 14.711], [4.791, 0.398, 21.164], [10.26, 3.347, 14.368], [10.044, 4.237, 21.644], [4.794, 1.651, 22.748], [1.295, 6.9, 22.746], [1.419, 3.288, 15.429], [8.292, 6.901, 22.745], [4.996, 1.51, 18.015], [1.254, 3.646, 18.723], [9.755, 0.348, 13.939], [8.293, 0.401, 21.163], [1.294, 1.65, 22.746], [1.264, -0.091, 18.839], [3.044, 8.048, 23.177], [1.264, 8.382, 14.877], [1.295, 3.122, 21.358], [1.29, 0.399, 21.162], [3.044, 2.799, 23.175], [10.042, 5.605, 23.116], [8.291, 5.65, 21.161], [7.672, 2.307, 13.172], [3.333, 8.483, 16.337], [6.542, 5.607, 23.116], [10.044, 2.796, 23.169], [6.49, 9.113, 14.132], [3.046, 9.487, 21.649], [10.629, 7.651, 16.624], [6.543, 0.358, 23.118], [6.544, 4.237, 21.645], [2.99, 9.769, 19.626], [3.494, 10.106, 14.595], [8.344, 5.351, 18.906], [4.757, -0.388, 18.751], [8.293, 8.373, 21.358], [6.544, 9.487, 21.648], [10.044, 8.045, 23.169], [6.544, 2.799, 23.172], [8.302, 8.727, 19.035], [4.792, 5.648, 21.159], [8.319, 1.701, 16.141], [7.0, 7.004, 19.075], [5.48, 3.386, 16.08], [6.395, 4.433, 19.346], [4.793, 3.121, 21.358], [4.793, 6.899, 22.746], [4.379, 8.036, 18.266], [2.998, 2.828, 16.977], [8.294, 1.651, 22.746], [6.78, 8.69, 15.998], [9.624, 0.294, 16.014], [4.794, 8.371, 21.359], [1.93, 7.344, 17.201], [4.001, 1.239, 16.02], [5.126, 6.465, 19.188], [10.045, 9.486, 21.646], [1.298, 8.373, 21.359], [3.044, 4.236, 21.646], [8.293, 3.123, 21.357], [6.484, 9.532, 19.564], [2.891, -0.145, 17.255], [1.028, 1.188, 15.546], [3.154, 4.079, 19.444], [10.062, 9.521, 19.586], [10.044, 0.354, 23.118], [1.293, 5.648, 21.161], [0.805, 1.759, 18.563], [9.378, 7.094, 18.21], [9.609, 2.155, 12.938], [9.292, 1.027, 11.29], [9.749, 6.26, 15.251], [5.416, 5.463, 15.489], [0.391, 7.239, 13.401], [7.228, 6.727, 16.08], [8.898, 8.914, 15.302], [10.607, 3.558, 11.68], [4.671, 3.483, 18.126], [3.253, 2.417, 14.322], [5.122, 10.231, 13.191], [1.191, 1.493, 12.447], [8.406, 9.424, 13.27], [4.712, 5.425, 17.556], [4.74, 7.382, 15.446], [0.846, 4.356, 16.987], [7.968, 9.652, 17.371], [1.527, -0.102, 13.806], [5.201, 9.783, 16.678], [7.024, 2.612, 14.983], [7.408, 4.672, 14.693]]}, "run_times": ["melt and quench of 2 cells with the learned potential PET-MAD, 64 runs (166 atoms): 2,500 to 6,075 s each on 4 vCPUs (AMD EPYC, Intel Xeon).", "r²SCAN relaxation, 127 runs (166 atoms): 131 to 1,155 s each on 16 vCPUs (AMD EPYC, Intel Xeon).", "HSE06 single point, 4 runs (166 atoms): 437 to 1,219 s each on 16 vCPUs (AMD EPYC, Intel Xeon)."]}